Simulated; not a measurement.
{"molecule": "MoCl2(CO)", "what": "The cross section and rate for the ionisation of carbonyldichloromolybdenum by electrons, with its polarisability, in the gas", "formula": "CCl2MoO", "ligands": {"CO": "carbonyl"}, "about": "Each species is calculated as one molecule in vacuum, in its lowest form found. Molecules are chosen to fill series, and some have never been made.", "series": ["The ions of MCl2(CO), in the gas", "The ions of MoCl2L (L neutral), in the gas", "The ions of MoClₙ(CO), in the gas", "The ions of MoCl2(CO)ₙ, in the gas"], "method": {"structure": "The lowest form found of the neutral, a quintet, from starts that the learned potential OrbMol-v2 proposed. It was relaxed in ωB97X-D3(BJ), in PySCF.", "cross_section": "The binary-encounter-Bethe (BEB) model of Kim and Rudd (Phys. Rev. A 50, 3954), a formula with no fitted constant, on the binding and kinetic energies of Hartree–Fock orbitals from PySCF 2.15.1. Those are in def2-TZVP. The level with the largest share (86%) of the orbital that ωB97X-D3(BJ)'s ion lacks is moved to ωB97M-V's vertical ionisation energy, as is any that lies above that, and the others keep Hartree–Fock's energies, which are often too deep. The rates depend strongly on those levels, so they're rougher than the peak. It's the total over all the ions that a collision gives, but leaves out excitation followed by autoionisation. Orbitals of like energies are listed together. Atoms beyond Ne have that basis uncontracted, and SBKJC core potentials, after Huo and Kim (Chem. Phys. Lett. 319, 576). Ionisation from those cores is left out.", "on_G₀W₀'s_levels": "The same sum, on ωB97X-D3(BJ)'s orbitals in that basis, with their binding energies from PySCF's G₀W₀ (density-fitted, by analytic continuation), and with no level moved. Each estimates a band of the photoelectron spectrum, without spin–orbit coupling, though beyond about 20 eV a real band often breaks up into satellites. Levels that DFT puts deeper than 40 eV only keep DFT's energies, and are marked so. A level's make-up is Löwdin's, in the free atoms' orbitals. Each spin has levels of its own, which only roughly stand for the ion's multiplets.", "dipole_and_polarisability": "ωB97M-V without its VV10 term, in PySCF, with all electrons in x2c-TZVPPall and diffuse functions. The polarisability is the electronic part alone, from the dipole in small static fields."}, "checks_against_measurements": ["On 1 measured peak cross section of a transition metal's compound, BEB on Hartree–Fock's levels is off by 0.30 Å² (2.0%), but that is too few to judge. BEB on G₀W₀'s levels is off by 9.7%.", "The rates, and the cross sections away from the peak, aren't checked.", "On 23 measured first photoelectron bands of transition metals' compounds (mostly closed shells), G₀W₀ is off by a mean of 0.25 eV (2.6%) and at most 0.7 eV, which passes the limit of 5% that was set beforehand. Their deeper levels aren't checked.", "On 16 measured polarisabilities (of hydrides, halides, three metallocenes and OsO4), ωB97M-V is off by a mean of 0.31 Å³ (3.6%), which passes the limit of 6% that was set beforehand, as do its trends. It had no case like this one, so this counts as unchecked."], "doubts": ["Some of these results are doubtful; see the notes after them."], "vertical_ionisation_energy_eV": {"ωB97M-V": 8.76, "PBE0-D3(BJ)": 8.73, "r²SCAN-D4": 8.57, "B2GP-PLYP-D3(BJ)": 8.61, "CCSD(T)": 8.64}, "Hartree–Fock_orbitals_[binding_eV,kinetic_eV,electrons]": [[10.0, 40.5, 1], [10.3, 42.5, 1, "moved to the ionisation energy"], [11.5, 44.2, 1], [11.9, 36.2, 1], [12.1, 22.5, 5], [12.6, 22.8, 1], [12.9, 26.1, 1], [13.0, 37.7, 1], [13.9, 24.8, 1], [14.3, 37.1, 1], [14.4, 28.3, 1], [14.7, 36.6, 1], [18.7, 51.5, 2], [19.1, 49.0, 1], [19.6, 47.6, 1], [19.8, 55.2, 2], [23.7, 70.4, 2], [28.5, 15.4, 4], [43.1, 78.4, 2], [47.4, 51.4, 1], [48.8, 50.0, 2], [54.9, 49.5, 3], [80.5, 33.1, 1], [85.4, 32.4, 1], [311.4, 436.1, 2], [564.2, 794.5, 2]], "BEB_cross_section_Å²": {"10 eV": 0.094, "12 eV": 0.384, "15 eV": 2.04, "20 eV": 5.02, "30 eV": 9.14, "50 eV": 12.5, "70 eV": 13.2, "100 eV": 12.9, "200 eV": 10.4, "500 eV": 6.14, "1000 eV": 3.74}, "its_peak": {"eV": 75, "Å²": 13.3}, "BEB_rate_coefficient_for_Maxwellian_electrons_m³_per_s": {"kT = 2 eV": {"value": 3.2e-16, "with_the_methods'_highest_and_lowest_ionisation_energies": [3.2e-16, 3.4e-16]}, "kT = 3 eV": {"value": 2.7e-15, "with_the_methods'_highest_and_lowest_ionisation_energies": [2.7e-15, 2.8e-15]}, "kT = 5 eV": {"value": 1.8e-14, "with_the_methods'_highest_and_lowest_ionisation_energies": [1.8e-14, 1.8e-14]}, "kT = 10 eV": {"value": 9.3e-14, "with_the_methods'_highest_and_lowest_ionisation_energies": [9.3e-14, 9.3e-14]}}, "on_G₀W₀'s_levels": {"G₀W₀_levels_[binding_eV,kinetic_eV,electrons,make-up]": [[8.8, 46.3, 2, "48% Mo 4d, 41% Cl 3p"], [9.7, 45.4, 1, "78% Mo 4d"], [10.3, 48.2, 1, "71% Mo 4d"], [11.6, 23.2, 4, "96% Cl 3p"], [11.8, 22.9, 2, "90% Cl 3p"], [11.9, 25.8, 1, "84% Cl 3p"], [12.2, 26.9, 1, "83% Cl 3p"], [12.5, 30.2, 1, "58% Cl 3p, 42% Mo 4d"], [13.0, 32.5, 1, "57% Cl 3p, 37% Mo 4d"], [13.1, 26.0, 1, "79% Cl 3p"], [13.5, 27.8, 1, "73% Cl 3p, 20% Mo 4d"], [16.5, 49.9, 1, "29% C 2s, 27% C 2p"], [17.1, 50.8, 1, "26% C 2p, 24% O 2p"], [17.1, 53.5, 2, "66% O 2p, 30% C 2p"], [17.6, 54.6, 2, "67% O 2p, 28% C 2p"], [20.4, 69.3, 2, "50% O 2p, 21% C 2s"], [24.2, 15.7, 3, "94% Cl 3s"], [24.4, 15.2, 1, "86% Cl 3s"], [36.5, 79.5, 2, "57% O 2s"], [44.8, 50.5, 2, "99% Mo 4p", "DFT's"], [45.5, 50.1, 1, "98% Mo 4p", "DFT's"], [47.8, 49.9, 3, "99% Mo 4p", "DFT's"], [72.4, 33.2, 1, "98% Mo 4s", "DFT's"], [74.7, 33.0, 1, "98% Mo 4s", "DFT's"], [284.3, 435.4, 2, "99% C 1s", "DFT's"], [526.9, 793.7, 2, "100% O 1s", "DFT's"]], "BEB_cross_section_Å²": {"10 eV": 0.18, "12 eV": 0.784, "15 eV": 3.01, "20 eV": 6.48, "30 eV": 11.2, "50 eV": 14.7, "70 eV": 15.4, "100 eV": 14.9, "200 eV": 11.8, "500 eV": 6.91, "1000 eV": 4.19}, "its_peak": {"eV": 72, "Å²": 15.4}, "BEB_rate_coefficient_for_Maxwellian_electrons_m³_per_s": {"kT = 2 eV": 5e-16, "kT = 3 eV": 3.9e-15, "kT = 5 eV": 2.4e-14, "kT = 10 eV": 1.1e-13}, "agreement": "Its first level, at 8.80 eV, is within 1% of ωB97M-V's vertical ionisation energy without its spin–orbit shift. Its peak is 16% above that on Hartree–Fock's levels, and its rate at kT = 3 eV is 43% above theirs."}, "in_ωB97M-V": {"dipole_moment_D": 2.09, "mean_polarisability_Å³": 12.9}, "atoms_in_ωB97X-D3(BJ)_Å": "Mo 0.000 0.000 0.000; Cl 1.302 -1.872 -0.327; Cl -0.704 1.457 1.640; C -0.814 0.622 -1.770; O -1.258 0.969 -2.752", "notes_on_the_results": {"doubts": ["The methods disagree on the spin of MoCl2(CO): the triplet is lower in B2GP-PLYP-D3(BJ), by up to 0.05 eV. The relaxed MoCl2(CO) is taken as the quintet in every method."]}, "run_times": ["ωB97X-D3(BJ) relaxations of a neutral species, with its vibrations, and its single points in four functionals and with spin–orbit coupling, and its ions at that structure, its Hartree–Fock orbitals and its dipole in small fields, in PySCF (5 atoms): 2,006 s on 4 vCPUs (AMD EPYC).", "ωB97X-D3(BJ) single points of a neutral and its cation, with the neutral's Hartree–Fock orbitals and G0W0 levels, in PySCF (5 atoms): 120 s on 4 vCPUs (Intel Xeon)."]}